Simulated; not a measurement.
{"formula": "CdBe2Se3", "space_group": "Fdd2", "property": "elastic stiffness", "method": {"name": "r²SCAN, from the stresses under strains of about 1% with the atoms relaxed, at 0 K", "program": "dft", "known_error": "In our tests of r²SCAN on semiconductors and insulators without moments, the bulk modulus was typically 6% from the measured one (167 crystals), and the shear modulus 4%, mostly too high (57)."}, "notes": ["The constants are the independent ones, in Voigt's notation, with x along a and y in the plane of a and b.", "The first three moduli are a polycrystal's, as Hill's means of Reuss's and Voigt's bounds, and they give the sound speeds and the Debye temperature. The hydrostatic bulk modulus is a single crystal's, in the limit of zero pressure. The minimum conductivity is Cahill's estimate of what vibrations alone would carry in the same solid fully disordered, at high temperature, and isn't the crystal's.", "An elastically stable crystal can still have unstable vibrations.", "The remaining notes are on the crystal's structure and ground state.", "The gap in r²SCAN is typically 20 to 30% too narrow, by our tests."], "values": {"bulk_modulus_GPa": 67.4, "shear_modulus_GPa": 35.1, "young_modulus_GPa": 89.7, "poisson_ratio": 0.28, "elastically_stable": true, "elastic_constants_GPa": {"C11": 120, "C12": 31.6, "C13": 51.6, "C22": 125, "C23": 51.1, "C33": 93.9, "C44": 45.6, "C55": 45.1, "C66": 25.4}, "density_g_per_cm3": 4.96, "hydrostatic_bulk_modulus_GPa": 67.3, "bulk_modulus_bounds_GPa": [67.3, 67.4], "shear_modulus_bounds_GPa": [33.4, 36.8], "universal_anisotropy_index": 0.51, "bulk_over_shear_modulus": 1.92, "young_moduli_along_x_y_z_GPa": [91.0, 96.9, 59.6], "linear_compressibilities_along_x_y_z_per_TPa": [4.77, 4.53, 5.57], "longitudinal_sound_speed_km_per_s": 4.8, "transverse_sound_speed_km_per_s": 2.66, "mean_sound_speed_km_per_s": 2.96, "debye_temperature_K": 322, "minimum_lattice_thermal_conductivity_W_per_m_K": 0.75}, "structure": {"cell": {"a": 7.817, "b": 23.376, "c": 10.769}, "sites": [["Cd", "16b", 0.0056, 0.172, 0], ["Be", "8a", 0, 0, 0.0007], ["Be", "8a", 0, 0, 0.4989], ["Be", "16b", 0.0016, 0.1649, 0.4972], ["Se", "16b", 0.0033, 0.2635, 0.1389], ["Se", "16b", 0.0268, 0.4243, 0.6218], ["Se", "16b", 0.0283, 0.082, 0.6102]], "relaxed_in": "r²SCAN", "starting_structure": "a calculated one from the Alexandria database"}, "ground_state": {"method": "r²SCAN", "program": "dft", "energy_above_hull_meV_per_atom": 52, "magnetic_order": "none"}, "run_times": {"this_property": ["r²SCAN relaxation in a fixed cell for the elastic constants, 7 runs (24 atoms, 48 k-points): from 30 s (3 steps) to 47 s (4 steps) on 16 vCPUs (AMD EPYC), summing to 4.5 min."]}}